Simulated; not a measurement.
{"formula": "ScNiPt2", "space_group": "P4/mmm", "property": "electric field gradients and quadrupole couplings", "method": {"name": "r²SCAN", "program": "our DFT code", "known_error": "These runs use our DFT code's usual PAW data, as the ground state did."}, "notes": ["The gradients are for atoms at rest. Vzz is the tensor's principal value of largest size. A coupling is the size of eQVzz/h, for the isotope's tabulated quadrupole moment Q (Stone, IAEA, INDC(NDS)-0833, 2021).", "Spin–orbit coupling is left out, which can move the gradients at and beside Pt. In our tests it moved some heavy elements' by next to nothing, and Bi's in Bi₂Se₃ by over half.", "We haven't compared a gradient at Pt with measurement, so the known error doesn't cover it.", "The gradients are those of the magnetic state, whose order, uneven filling of the orbitals or slight distortion can give a site a gradient or an asymmetry that the structure's symmetry forbids. Where it makes a site's atoms differ, the largest is given. An NQR line leaves out the hyperfine field of that order, which would split it.", "The remaining notes are on the crystal's structure and ground state.", "r²SCAN can give a metal moments that are too large, or that the real one lacks, and can choose the wrong order."], "caution": "Some of these results are doubtful; see the notes after them.", "values": {"sites": {"Sc": {"Vzz_1e21_V_per_m2": -1.2, "asymmetry": 0.0, "isotope": "45Sc", "quadrupole_coupling_size_MHz": 6.37, "highest_NQR_line_MHz": 1.36}, "Ni": {"Vzz_1e21_V_per_m2": 1.89, "asymmetry": 0.0, "isotope": "61Ni", "quadrupole_coupling_size_MHz": 7.39, "highest_NQR_line_MHz": 3.69}, "Pt": {"Vzz_1e21_V_per_m2": 12.2, "asymmetry": 0.98}}}, "structure": {"cell": {"a": 3.937, "c": 3.805}, "sites": [["Sc", "1a", 0, 0, 0], ["Ni", "1c", 0.5, 0.5, 0], ["Pt", "2e", 0, 0.5, 0.5]], "relaxed_in": "r²SCAN", "starting_structure": "a calculated one from the Alexandria database"}, "ground_state": {"method": "r²SCAN", "program": "our DFT code", "energy_above_hull_meV_per_atom": 0, "magnetic_order": "ferromagnetic"}, "notes_on_the_results": {"notes": ["By Löwdin's projections in our DFT code, Pt's d orbitals hold 9.01 electrons, and dxy + dx²−y² − (dxz + dyz)/2 − dz² is −0.06, with z along the axis of Vzz. These counts move charge from anions to cations, so they compare only between sites with like neighbours, and to about 0.03 electron. A positive imbalance makes Vzz more positive, but uneven p orbitals, which aren't counted, often outweigh it.", "The gradient at Pt is what is left of large parts that cancel.", "The gradient at Ni is less sure than the known error says. In our repeats of gradients over 0.3 × 10²¹ V/m² that passed our other checks, our DFT code's and VASP's sizes differed by over a quarter at 17 of 48 sites of Ni, against 4% of the sites of most other elements.", "At Sc and Ni, a coarser mesh of k-points may change the gradient by up to a quarter, or by 0.04 × 10²¹ V/m² where it is small.", "Where the asymmetry is near 1, Vzz's sign and axis say little."]}, "run_times": {"this_property": ["Our DFT code, r²SCAN single point with electric field gradients (4 atoms, 16,464 k-points, spin-polarised): 1.7 min on 16 vCPUs (Intel Xeon).", "Our DFT code, r²SCAN single point with electric field gradients on a coarser k-mesh as a check (4 atoms, 6,656 k-points, spin-polarised): 2.5 min on 4 vCPUs (Intel Xeon).", "Our DFT code, r²SCAN single point (4 atoms, 3,456 k-points, spin-polarised): 81 s on 4 vCPUs (AMD EPYC).", "Together these used 42 vCPU-minutes."]}}